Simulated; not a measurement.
{"material": "amorphous Lu₀.₆B₀.₄O₁.₅ on GaN", "family": "amorphous insulators on GaN and silicon carbide", "design": {"channel": "GaN", "host": "Lu", "guest": "B", "share": 0.4, "nitrogen": 0}, "what": "one periodic stack of amorphous Lu₀.₆B₀.₄O₁.₅ and GaN(0001), with two interfaces", "formula": "Ga120Lu28B18H18N120O78", "method": "Quenched from the melt with the learned potential PET-MAD, and partly relaxed in r²SCAN with the channel's inner planes held. The barriers use this stack's line-up, HSE06 edges for the channel, and dielectric-dependent PBE0 edges for the vibrating glass. The channel is two mirrored halves, whose backs are capped with hydrogen and face each other across a gap.", "check_against_measurements": {"summary": "Barriers for holes were compared with 18 photoemission values from three groups, mostly of simple oxides on GaN. A change of insulator within one group's values was 0.63 eV off, against 1.03 eV for predicting no change, but among the metal oxides alone it was hardly better than predicting no change. Barriers for electrons failed the same check (1.6 eV off, no better than no change), and oxynitrides, the interface's own dipole and the other properties are unchecked.", "properties": {"barrier for holes": {"bar": "missed, with an error in a change of 0.63 eV, where 0.5 was allowed and predicting no change gives 1.03", "least_change_taken_as_resolved": "0.65 eV"}}, "failed": {"barrier for electrons": "an error in a change of 1.63 eV, against a bar of 0.50 and 1.60 for predicting no change"}}, "known_limit": "Against 12 measured cases on GaN and SiC, ten of this method's conduction edges were within about 0.8 eV, as often high as low. MgO's was about 3 eV too low, and that of an oxide of Al and Ti 1.5 eV too high. So a change in the barrier for electrons between insulators was no better than predicting none.", "caveats": ["By our own rule, a cell is partly crystallised if its cations' strongest Bragg peak is over half a perfect crystal's. Glassy ones have 0.15 to 0.4 of it, and some lie between.", "The hybrid's gaps of these glasses can miss those of real films by about 2 eV either way. Silica's is 9.9 eV against a measured 8.9 (Afanas'ev and Stesmans, 2000), and MgO's barriers on GaN are 2.3 eV for holes and 0.1 for electrons, against a measured 1.2 and 2.8 (Supardan and colleagues, 2019)."], "quench_ps": 13.8, "partly_crystallised": false, "strongest_bragg_peak_of_the_cations": 0.248, "barriers_ev": {"electrons": 2.87, "holes": 0.771}, "r2scan_gap_at_one_k_point_ev": 1.563, "largest_force_left_ev_angstrom": 0.111, "structure_from_learned_potential": {"lattice_angstrom": [[9.567, 5.524, 0.0], [-9.567, 5.524, 0.0], [0.0, 0.0, 45.319]], "sites_fractional": [["Ga", 0.9978, 0.5016, 0.6175], ["Ga", 0.1732, 0.8317, 0.6219], ["Ga", 0.999, 0.0001, 0.6206], ["Ga", 0.1692, 0.3308, 0.6175], ["Ga", 0.3196, 0.6518, 0.6202], ["Ga", 0.3345, 0.1643, 0.6201], ["Ga", 0.5013, 0.499, 0.6202], ["Ga", 0.6684, 0.8316, 0.6196], ["Ga", 0.5004, 0.9973, 0.6109], ["Ga", 0.667, 0.3347, 0.6169], ["Ga", 0.8345, 0.6643, 0.6119], ["Ga", 0.8356, 0.1655, 0.6172], ["N", 0.1656, 0.6673, 0.6042], ["N", 0.3331, 0.9987, 0.6047], ["N", 0.1676, 0.1626, 0.6052], ["N", 0.3369, 0.4986, 0.6045], ["N", 0.494, 0.8244, 0.6071], ["N", 0.4972, 0.3313, 0.6048], ["N", 0.6671, 0.6653, 0.6045], ["N", 0.8326, 0.997, 0.6042], ["N", 0.6669, 0.1654, 0.6036], ["N", 0.8313, 0.4985, 0.6019], ["N", 0.0048, 0.8334, 0.607], ["N", 0.0024, 0.3348, 0.6046], ["Ga", 0.1668, 0.6672, 0.5617], ["Ga", 0.3312, 0.0001, 0.5611], ["Ga", 0.1669, 0.1663, 0.562], ["Ga", 0.334, 0.4998, 0.5617], ["Ga", 0.4989, 0.8297, 0.5616], ["Ga", 0.4989, 0.3332, 0.5619], ["Ga", 0.6651, 0.6658, 0.5611], ["Ga", 0.8338, 0.9996, 0.5616], ["Ga", 0.6684, 0.1681, 0.5603], ["Ga", 0.8334, 0.499, 0.5597], ["Ga", 0.0026, 0.8353, 0.5619], ["Ga", 0.0009, 0.334, 0.5615], ["N", 0.0, 0.5, 0.5477], ["N", 0.1667, 0.8333, 0.5477], ["N", 0.0, 0.0, 0.5477], ["N", 0.1667, 0.3333, 0.5477], ["N", 0.3333, 0.6667, 0.5477], ["N", 0.3333, 0.1667, 0.5477], ["N", 0.5, 0.5, 0.5477], ["N", 0.6667, 0.8333, 0.5477], ["N", 0.5, 0.0, 0.5477], ["N", 0.6667, 0.3333, 0.5477], ["N", 0.8333, 0.6667, 0.5477], ["N", 0.8333, 0.1667, 0.5477], ["Ga", 0.0, 0.5, 0.5045], ["Ga", 0.1667, 0.8333, 0.5045], ["Ga", 0.0, 0.0, 0.5045], ["Ga", 0.1667, 0.3333, 0.5045], ["Ga", 0.3333, 0.6667, 0.5045], ["Ga", 0.3333, 0.1667, 0.5045], ["Ga", 0.5, 0.5, 0.5045], ["Ga", 0.6667, 0.8333, 0.5045], ["Ga", 0.5, 0.0, 0.5045], ["Ga", 0.6667, 0.3333, 0.5045], ["Ga", 0.8333, 0.6667, 0.5045], ["Ga", 0.8333, 0.1667, 0.5045], ["N", 0.1667, 0.6667, 0.4904], ["N", 0.3333, 1.0, 0.4904], ["N", 0.1667, 0.1667, 0.4904], ["N", 0.3333, 0.5, 0.4904], ["N", 0.5, 0.8333, 0.4904], ["N", 0.5, 0.3333, 0.4904], ["N", 0.6667, 0.6667, 0.4904], ["N", 0.8333, 1.0, 0.4904], ["N", 0.6667, 0.1667, 0.4904], ["N", 0.8333, 0.5, 0.4904], ["N", 0.0, 0.8333, 0.4904], ["N", 1.0, 0.3333, 0.4904], ["Ga", 0.1667, 0.6667, 0.4472], ["Ga", 0.3333, 1.0, 0.4472], ["Ga", 0.1667, 0.1667, 0.4472], ["Ga", 0.3333, 0.5, 0.4472], ["Ga", 0.5, 0.8333, 0.4472], ["Ga", 0.5, 0.3333, 0.4472], ["Ga", 0.6667, 0.6667, 0.4472], ["Ga", 0.8333, 1.0, 0.4472], ["Ga", 0.6667, 0.1667, 0.4472], ["Ga", 0.8333, 0.5, 0.4472], ["Ga", 0.0, 0.8333, 0.4472], ["Ga", 1.0, 0.3333, 0.4472], ["N", 0.0, 0.5, 0.4331], ["N", 0.1667, 0.8333, 0.4331], ["N", 0.0, 0.0, 0.4331], ["N", 0.1667, 0.3333, 0.4331], ["N", 0.3333, 0.6667, 0.4331], ["N", 0.3333, 0.1667, 0.4331], ["N", 0.5, 0.5, 0.4331], ["N", 0.6667, 0.8333, 0.4331], ["N", 0.5, 0.0, 0.4331], ["N", 0.6667, 0.3333, 0.4331], ["N", 0.8333, 0.6667, 0.4331], ["N", 0.8333, 0.1667, 0.4331], ["Ga", 0.0, 0.5, 0.3899], ["Ga", 0.1667, 0.8333, 0.3899], ["Ga", 0.0, 0.0, 0.3899], ["Ga", 0.1667, 0.3333, 0.3899], ["Ga", 0.3333, 0.6667, 0.3899], ["Ga", 0.3333, 0.1667, 0.3899], ["Ga", 0.5, 0.5, 0.3899], ["Ga", 0.6667, 0.8333, 0.3899], ["Ga", 0.5, 0.0, 0.3899], ["Ga", 0.6667, 0.3333, 0.3899], ["Ga", 0.8333, 0.6667, 0.3899], ["Ga", 0.8333, 0.1667, 0.3899], ["N", 0.1667, 0.6667, 0.3758], ["N", 0.3333, 1.0, 0.3758], ["N", 0.1667, 0.1667, 0.3758], ["N", 0.3333, 0.5, 0.3758], ["N", 0.5, 0.8333, 0.3758], ["N", 0.5, 0.3333, 0.3758], ["N", 0.6667, 0.6667, 0.3758], ["N", 0.8333, 1.0, 0.3758], ["N", 0.6667, 0.1667, 0.3758], ["N", 0.8333, 0.5, 0.3758], ["N", 0.0, 0.8333, 0.3758], ["N", 1.0, 0.3333, 0.3758], ["H", 0.3333, 1.0, 0.3532], ["H", 0.1667, 0.1667, 0.3532], ["H", 0.3333, 0.5, 0.3532], ["H", 0.5, 0.8333, 0.3532], ["H", 0.6667, 0.6667, 0.3532], ["H", 0.6667, 0.1667, 0.3532], ["H", 0.8333, 0.5, 0.3532], ["H", 0.0, 0.8333, 0.3532], ["H", 1.0, 0.3333, 0.3532], ["Ga", 0.0053, 0.5061, 0.0025], ["Ga", 0.1645, 0.8376, 0.9996], ["Ga", 0.9985, 0.0017, 0.9991], ["Ga", 0.1627, 0.3298, 0.0013], ["Ga", 0.3299, 0.6673, 0.0012], ["Ga", 0.3352, 0.1661, 0.001], ["Ga", 0.5013, 0.5011, 0.9997], ["Ga", 0.6588, 0.8325, 0.9997], ["Ga", 0.4981, 0.0037, 0.002], ["Ga", 0.662, 0.3366, 0.0007], ["Ga", 0.8301, 0.6685, 0.9992], ["Ga", 0.8326, 0.1663, 0.002], ["N", 0.1683, 0.674, 0.0151], ["N", 0.3308, 0.9996, 0.0152], ["N", 0.1663, 0.1635, 0.0139], ["N", 0.332, 0.4995, 0.0139], ["N", 0.4966, 0.8359, 0.0145], ["N", 0.4965, 0.3339, 0.0147], ["N", 0.6637, 0.6686, 0.0142], ["N", 0.8304, 0.9971, 0.0138], ["N", 0.6653, 0.1698, 0.0144], ["N", 0.8327, 0.5027, 0.014], ["N", 0.9966, 0.835, 0.0136], ["N", 0.9998, 0.3351, 0.0155], ["Ga", 0.1673, 0.6683, 0.0578], ["Ga", 0.3326, 0.9995, 0.0578], ["Ga", 0.1665, 0.1657, 0.0573], ["Ga", 0.3336, 0.4999, 0.0571], ["Ga", 0.5, 0.8336, 0.0576], ["Ga", 0.4995, 0.3335, 0.0577], ["Ga", 0.6665, 0.6669, 0.0571], ["Ga", 0.8332, 0.999, 0.0572], ["Ga", 0.6666, 0.1674, 0.0576], ["Ga", 0.8332, 0.5007, 0.0572], ["Ga", 0.9995, 0.8335, 0.0569], ["Ga", 0.0003, 0.3337, 0.058], ["N", 0.0, 0.5, 0.0714], ["N", 0.1667, 0.8333, 0.0714], ["N", 0.0, 0.0, 0.0714], ["N", 0.1667, 0.3333, 0.0714], ["N", 0.3333, 0.6667, 0.0714], ["N", 0.3333, 0.1667, 0.0714], ["N", 0.5, 0.5, 0.0714], ["N", 0.6667, 0.8333, 0.0714], ["N", 0.5, 0.0, 0.0714], ["N", 0.6667, 0.3333, 0.0714], ["N", 0.8333, 0.6667, 0.0714], ["N", 0.8333, 0.1667, 0.0714], ["Ga", 0.0, 0.5, 0.1146], ["Ga", 0.1667, 0.8333, 0.1146], ["Ga", 0.0, 0.0, 0.1146], ["Ga", 0.1667, 0.3333, 0.1146], ["Ga", 0.3333, 0.6667, 0.1146], ["Ga", 0.3333, 0.1667, 0.1146], ["Ga", 0.5, 0.5, 0.1146], ["Ga", 0.6667, 0.8333, 0.1146], ["Ga", 0.5, 0.0, 0.1146], ["Ga", 0.6667, 0.3333, 0.1146], ["Ga", 0.8333, 0.6667, 0.1146], ["Ga", 0.8333, 0.1667, 0.1146], ["N", 0.1667, 0.6667, 0.1287], ["N", 0.3333, 1.0, 0.1287], ["N", 0.1667, 0.1667, 0.1287], ["N", 0.3333, 0.5, 0.1287], ["N", 0.5, 0.8333, 0.1287], ["N", 0.5, 0.3333, 0.1287], ["N", 0.6667, 0.6667, 0.1287], ["N", 0.8333, 1.0, 0.1287], ["N", 0.6667, 0.1667, 0.1287], ["N", 0.8333, 0.5, 0.1287], ["N", 0.0, 0.8333, 0.1287], ["N", 1.0, 0.3333, 0.1287], ["Ga", 0.1667, 0.6667, 0.1719], ["Ga", 0.3333, 1.0, 0.1719], ["Ga", 0.1667, 0.1667, 0.1719], ["Ga", 0.3333, 0.5, 0.1719], ["Ga", 0.5, 0.8333, 0.1719], ["Ga", 0.5, 0.3333, 0.1719], ["Ga", 0.6667, 0.6667, 0.1719], ["Ga", 0.8333, 1.0, 0.1719], ["Ga", 0.6667, 0.1667, 0.1719], ["Ga", 0.8333, 0.5, 0.1719], ["Ga", 0.0, 0.8333, 0.1719], ["Ga", 1.0, 0.3333, 0.1719], ["N", 0.0, 0.5, 0.186], ["N", 0.1667, 0.8333, 0.186], ["N", 0.0, 0.0, 0.186], ["N", 0.1667, 0.3333, 0.186], ["N", 0.3333, 0.6667, 0.186], ["N", 0.3333, 0.1667, 0.186], ["N", 0.5, 0.5, 0.186], ["N", 0.6667, 0.8333, 0.186], ["N", 0.5, 0.0, 0.186], ["N", 0.6667, 0.3333, 0.186], ["N", 0.8333, 0.6667, 0.186], ["N", 0.8333, 0.1667, 0.186], ["Ga", 0.0, 0.5, 0.2292], ["Ga", 0.1667, 0.8333, 0.2292], ["Ga", 0.0, 0.0, 0.2292], ["Ga", 0.1667, 0.3333, 0.2292], ["Ga", 0.3333, 0.6667, 0.2292], ["Ga", 0.3333, 0.1667, 0.2292], ["Ga", 0.5, 0.5, 0.2292], ["Ga", 0.6667, 0.8333, 0.2292], ["Ga", 0.5, 0.0, 0.2292], ["Ga", 0.6667, 0.3333, 0.2292], ["Ga", 0.8333, 0.6667, 0.2292], ["Ga", 0.8333, 0.1667, 0.2292], ["N", 0.1667, 0.6667, 0.2434], ["N", 0.3333, 1.0, 0.2434], ["N", 0.1667, 0.1667, 0.2434], ["N", 0.3333, 0.5, 0.2434], ["N", 0.5, 0.8333, 0.2434], ["N", 0.5, 0.3333, 0.2434], ["N", 0.6667, 0.6667, 0.2434], ["N", 0.8333, 1.0, 0.2434], ["N", 0.6667, 0.1667, 0.2434], ["N", 0.8333, 0.5, 0.2434], ["N", 0.0, 0.8333, 0.2434], ["N", 1.0, 0.3333, 0.2434], ["H", 0.3333, 1.0, 0.2659], ["H", 0.1667, 0.1667, 0.2659], ["H", 0.3333, 0.5, 0.2659], ["H", 0.5, 0.8333, 0.2659], ["H", 0.6667, 0.6667, 0.2659], ["H", 0.6667, 0.1667, 0.2659], ["H", 0.8333, 0.5, 0.2659], ["H", 0.0, 0.8333, 0.2659], ["H", 1.0, 0.3333, 0.2659], ["O", 0.3187, 0.2046, 0.8068], ["O", 0.6685, 0.9367, 0.8303], ["O", 0.9932, 0.0967, 0.7188], ["O", 0.7481, 0.126, 0.8634], ["Lu", 0.0835, 0.748, 0.836], ["O", 0.0017, 0.8324, 0.9096], ["Lu", 0.8315, 0.3283, 0.6817], ["B", 0.8484, 0.5833, 0.7103], ["O", 0.4805, 0.5983, 0.8534], ["O", 0.1207, 0.5368, 0.7724], ["O", 0.2959, 0.7543, 0.8422], ["O", 0.8251, 0.1639, 0.657], ["O", 0.2613, 0.7442, 0.9036], ["O", 0.4429, 0.6453, 0.8039], ["Lu", 0.3016, 0.719, 0.7895], ["O", 0.2007, 0.3486, 0.8582], ["Lu", 0.1722, 0.1645, 0.6895], ["Lu", 0.2082, 0.1586, 0.8445], ["O", 0.3424, 0.1558, 0.6611], ["O", 0.3551, 0.2951, 0.7154], ["O", 0.8713, 0.5209, 0.9138], ["O", 0.2696, 0.7729, 0.7197], ["O", 0.9589, 0.306, 0.7733], ["B", 0.8904, 0.7624, 0.8896], ["Lu", 0.4652, 0.83, 0.9326], ["O", 0.8573, 0.9269, 0.7782], ["O", 0.1946, 0.8296, 0.7962], ["Lu", 0.3815, 0.9421, 0.873], ["B", 0.1025, 0.4033, 0.7714], ["Lu", 0.3634, 0.036, 0.8052], ["O", 0.5177, 0.0037, 0.7305], ["O", 0.637, 0.3681, 0.8873], ["O", 0.89, 0.4891, 0.7184], ["Lu", 0.107, 0.6429, 0.6882], ["O", 0.9993, 0.0169, 0.6604], ["O", 0.7555, 0.7053, 0.9004], ["Lu", 0.974, 0.8834, 0.7326], ["O", 0.5052, 0.4962, 0.959], ["O", 0.5615, 0.5748, 0.7425], ["B", 0.3788, 0.742, 0.7224], ["Lu", 0.82, 0.8704, 0.8347], ["O", 0.4808, 0.0096, 0.9601], ["O", 0.1435, 0.177, 0.8977], ["O", 0.7623, 0.1413, 0.7154], ["O", 0.3276, 0.6597, 0.9604], ["O", 0.6978, 0.2493, 0.7691], ["O", 0.6365, 0.8365, 0.9587], ["O", 0.4504, 0.9368, 0.7804], ["B", 0.7203, 0.0362, 0.8886], ["O", 0.6607, 0.6804, 0.8154], ["O", 0.9146, 0.7704, 0.8606], ["O", 0.1776, 0.9947, 0.7124], ["O", 0.4037, 0.235, 0.8684], ["Lu", 0.8718, 0.1081, 0.7546], ["O", 0.9974, 0.0148, 0.9563], ["B", 0.4069, 0.064, 0.9463], ["O", 0.0988, 0.0231, 0.7701], ["Lu", 0.0733, 0.6823, 0.9301], ["Lu", 0.9902, 0.1958, 0.93], ["O", 0.031, 0.5437, 0.8597], ["O", 0.517, 0.5074, 0.6605], ["Lu", 0.5901, 0.6755, 0.6938], ["Lu", 0.2331, 0.5825, 0.87], ["O", 0.5323, 0.054, 0.8375], ["O", 0.3671, 0.0298, 0.9175], ["O", 0.8156, 0.6798, 0.959], ["Lu", 0.5125, 0.3345, 0.6833], ["O", 0.6476, 0.4228, 0.7584], ["Lu", 0.6229, 0.7558, 0.77], ["O", 0.4557, 0.1849, 0.7639], ["O", 0.6995, 0.5316, 0.7105], ["O", 0.8169, 0.0088, 0.9017], ["O", 0.6595, 0.35, 0.9599], ["O", 0.1619, 0.3126, 0.9611], ["O", 0.4861, 0.456, 0.894], ["O", 0.1568, 0.8555, 0.9591], ["O", 0.5807, 0.9627, 0.896], ["O", 0.4442, 0.6404, 0.9025], ["O", 0.6797, 0.3494, 0.6561], ["B", 0.6455, 0.0356, 0.8414], ["O", 0.6612, 0.9646, 0.763], ["B", 0.9946, 0.9672, 0.7921], ["Lu", 0.8376, 0.3854, 0.8755], ["O", 0.1702, 0.4024, 0.9062], ["B", 0.5272, 0.6393, 0.8244], ["B", 0.6324, 0.5088, 0.7392], ["O", 0.1795, 0.3346, 0.6588], ["Lu", 0.6705, 0.5076, 0.9293], ["O", 0.9079, 0.5886, 0.8047], ["B", 0.5072, 0.3433, 0.8806], ["B", 0.9157, 0.698, 0.7889], ["Lu", 0.8076, 0.849, 0.9365], ["B", 0.1681, 0.4446, 0.6706], ["O", 0.7593, 0.8389, 0.7188], ["O", 0.2297, 0.9685, 0.8496], ["O", 0.9584, 0.5152, 0.6556], ["Lu", 0.2803, 0.2313, 0.7618], ["O", 0.3523, 0.1403, 0.9598], ["O", 0.8866, 0.286, 0.907], ["Lu", 0.8857, 0.4555, 0.7676], ["O", 0.0215, 0.5201, 0.962], ["O", 0.2197, 0.835, 0.661], ["Lu", 0.167, 0.0238, 0.9294], ["Lu", 0.8272, 0.0051, 0.6847], ["B", 0.5416, 0.9658, 0.7589], ["Lu", 0.3372, 0.9749, 0.6972], ["O", 0.4224, 0.726, 0.7495], ["O", 0.235, 0.5753, 0.6569], ["B", 0.5928, 0.2746, 0.7639], ["O", 0.9404, 0.7085, 0.6997], ["O", 0.083, 0.4266, 0.6935], ["Lu", 0.3283, 0.4883, 0.9408], ["O", 0.8905, 0.6874, 0.7595], ["O", 0.0119, 0.0446, 0.8192], ["O", 0.4402, 0.7336, 0.6974], ["O", 0.1962, 0.3625, 0.7682], ["O", 0.5845, 0.19, 0.7003], ["B", 0.6278, 0.1165, 0.7166], ["Lu", 0.8388, 0.3543, 0.9451], ["B", 0.4825, 0.5715, 0.8829], ["O", 0.9581, 0.8202, 0.8048], ["O", 0.6819, 0.8279, 0.6592], ["O", 0.8426, 0.1766, 0.962], ["B", 0.1752, 0.3097, 0.8866]]}, "structure_after_r2scan": {"lattice_angstrom": [[9.567, 5.524, 0.0], [-9.567, 5.524, 0.0], [0.0, 0.0, 45.319]], "sites_fractional": [["Ga", 0.9985, 0.5012, 0.6179], ["Ga", 0.175, 0.8309, 0.6225], ["Ga", 0.0002, 0.9998, 0.6209], ["Ga", 0.1702, 0.3301, 0.6181], ["Ga", 0.3214, 0.6516, 0.6213], ["Ga", 0.3363, 0.1641, 0.6204], ["Ga", 0.5026, 0.4985, 0.6208], ["Ga", 0.6713, 0.8309, 0.6202], ["Ga", 0.5009, 0.9964, 0.6124], ["Ga", 0.6684, 0.3343, 0.6172], ["Ga", 0.8356, 0.6633, 0.6131], ["Ga", 0.8358, 0.1637, 0.6179], ["N", 0.1676, 0.6664, 0.6045], ["N", 0.3341, 0.9979, 0.6048], ["N", 0.1693, 0.1629, 0.6052], ["N", 0.3376, 0.4981, 0.6048], ["N", 0.4962, 0.8241, 0.6075], ["N", 0.4989, 0.3313, 0.6049], ["N", 0.6684, 0.6642, 0.6046], ["N", 0.834, 0.9966, 0.6042], ["N", 0.6674, 0.1642, 0.6039], ["N", 0.8328, 0.4983, 0.602], ["N", 0.006, 0.8328, 0.6072], ["N", 0.003, 0.3336, 0.6049], ["Ga", 0.1672, 0.6672, 0.5622], ["Ga", 0.3317, 0.0001, 0.5616], ["Ga", 0.1672, 0.1664, 0.5623], ["Ga", 0.3342, 0.4999, 0.5622], ["Ga", 0.499, 0.8297, 0.5622], ["Ga", 0.499, 0.3334, 0.5623], ["Ga", 0.6654, 0.6657, 0.5615], ["Ga", 0.8338, 0.9996, 0.5619], ["Ga", 0.6681, 0.1677, 0.5609], ["Ga", 0.8335, 0.4993, 0.56], ["Ga", 0.0026, 0.835, 0.5624], ["Ga", 0.0009, 0.3338, 0.562], ["N", 0.0, 0.5, 0.5477], ["N", 0.1667, 0.8333, 0.5477], ["N", 0.0, 0.0, 0.5477], ["N", 0.1667, 0.3333, 0.5477], ["N", 0.3333, 0.6667, 0.5477], ["N", 0.3333, 0.1667, 0.5477], ["N", 0.5, 0.5, 0.5477], ["N", 0.6667, 0.8333, 0.5477], ["N", 0.5, 0.0, 0.5477], ["N", 0.6667, 0.3333, 0.5477], ["N", 0.8333, 0.6667, 0.5477], ["N", 0.8333, 0.1667, 0.5477], ["Ga", 0.0, 0.5, 0.5045], ["Ga", 0.1667, 0.8333, 0.5045], ["Ga", 0.0, 0.0, 0.5045], ["Ga", 0.1667, 0.3333, 0.5045], ["Ga", 0.3333, 0.6667, 0.5045], ["Ga", 0.3333, 0.1667, 0.5045], ["Ga", 0.5, 0.5, 0.5045], ["Ga", 0.6667, 0.8333, 0.5045], ["Ga", 0.5, 0.0, 0.5045], ["Ga", 0.6667, 0.3333, 0.5045], ["Ga", 0.8333, 0.6667, 0.5045], ["Ga", 0.8333, 0.1667, 0.5045], ["N", 0.1667, 0.6667, 0.4904], ["N", 0.3333, 1.0, 0.4904], ["N", 0.1667, 0.1667, 0.4904], ["N", 0.3333, 0.5, 0.4904], ["N", 0.5, 0.8333, 0.4904], ["N", 0.5, 0.3333, 0.4904], ["N", 0.6667, 0.6667, 0.4904], ["N", 0.8333, 1.0, 0.4904], ["N", 0.6667, 0.1667, 0.4904], ["N", 0.8333, 0.5, 0.4904], ["N", 0.0, 0.8333, 0.4904], ["N", 1.0, 0.3333, 0.4904], ["Ga", 0.1667, 0.6667, 0.4472], ["Ga", 0.3333, 1.0, 0.4472], ["Ga", 0.1667, 0.1667, 0.4472], ["Ga", 0.3333, 0.5, 0.4472], ["Ga", 0.5, 0.8333, 0.4472], ["Ga", 0.5, 0.3333, 0.4472], ["Ga", 0.6667, 0.6667, 0.4472], ["Ga", 0.8333, 1.0, 0.4472], ["Ga", 0.6667, 0.1667, 0.4472], ["Ga", 0.8333, 0.5, 0.4472], ["Ga", 0.0, 0.8333, 0.4472], ["Ga", 1.0, 0.3333, 0.4472], ["N", 0.0, 0.5, 0.4331], ["N", 0.1667, 0.8333, 0.4331], ["N", 0.0, 0.0, 0.4331], ["N", 0.1667, 0.3333, 0.4331], ["N", 0.3333, 0.6667, 0.4331], ["N", 0.3333, 0.1667, 0.4331], ["N", 0.5, 0.5, 0.4331], ["N", 0.6667, 0.8333, 0.4331], ["N", 0.5, 0.0, 0.4331], ["N", 0.6667, 0.3333, 0.4331], ["N", 0.8333, 0.6667, 0.4331], ["N", 0.8333, 0.1667, 0.4331], ["Ga", 0.0, 0.5, 0.3899], ["Ga", 0.1667, 0.8333, 0.3899], ["Ga", 0.0, 0.0, 0.3899], ["Ga", 0.1667, 0.3333, 0.3899], ["Ga", 0.3333, 0.6667, 0.3899], ["Ga", 0.3333, 0.1667, 0.3899], ["Ga", 0.5, 0.5, 0.3899], ["Ga", 0.6667, 0.8333, 0.3899], ["Ga", 0.5, 0.0, 0.3899], ["Ga", 0.6667, 0.3333, 0.3899], ["Ga", 0.8333, 0.6667, 0.3899], ["Ga", 0.8333, 0.1667, 0.3899], ["N", 0.1667, 0.6667, 0.3758], ["N", 0.3333, 1.0, 0.3758], ["N", 0.1667, 0.1667, 0.3758], ["N", 0.3333, 0.5, 0.3758], ["N", 0.5, 0.8333, 0.3758], ["N", 0.5, 0.3333, 0.3758], ["N", 0.6667, 0.6667, 0.3758], ["N", 0.8333, 1.0, 0.3758], ["N", 0.6667, 0.1667, 0.3758], ["N", 0.8333, 0.5, 0.3758], ["N", 0.0, 0.8333, 0.3758], ["N", 1.0, 0.3333, 0.3758], ["H", 0.3333, 1.0, 0.3532], ["H", 0.1667, 0.1667, 0.3532], ["H", 0.3333, 0.5, 0.3532], ["H", 0.5, 0.8333, 0.3532], ["H", 0.6667, 0.6667, 0.3532], ["H", 0.6667, 0.1667, 0.3532], ["H", 0.8333, 0.5, 0.3532], ["H", 0.0, 0.8333, 0.3532], ["H", 1.0, 0.3333, 0.3532], ["Ga", 0.0063, 0.5075, 0.0024], ["Ga", 0.1653, 0.8381, 0.9992], ["Ga", 0.0004, 0.0036, 0.9986], ["Ga", 0.1642, 0.3319, 0.0011], ["Ga", 0.3312, 0.6691, 0.001], ["Ga", 0.336, 0.167, 0.0007], ["Ga", 0.5022, 0.5022, 0.9997], ["Ga", 0.6598, 0.8337, 0.9994], ["Ga", 0.4991, 0.005, 0.002], ["Ga", 0.6631, 0.3383, 0.0005], ["Ga", 0.8307, 0.6706, 0.999], ["Ga", 0.8343, 0.1679, 0.0016], ["N", 0.1695, 0.6753, 0.0151], ["N", 0.3316, 0.0008, 0.0152], ["N", 0.1676, 0.1652, 0.0138], ["N", 0.3334, 0.5015, 0.0139], ["N", 0.498, 0.8374, 0.0145], ["N", 0.4974, 0.3347, 0.0148], ["N", 0.6642, 0.67, 0.0143], ["N", 0.832, 0.9986, 0.0136], ["N", 0.6669, 0.1714, 0.0143], ["N", 0.8338, 0.5046, 0.014], ["N", 0.9981, 0.8368, 0.0135], ["N", 0.0011, 0.3366, 0.0155], ["Ga", 0.1675, 0.6686, 0.0576], ["Ga", 0.3325, 0.9995, 0.0576], ["Ga", 0.1666, 0.1658, 0.057], ["Ga", 0.3337, 0.5001, 0.057], ["Ga", 0.5001, 0.8337, 0.0574], ["Ga", 0.4995, 0.3336, 0.0575], ["Ga", 0.6665, 0.6672, 0.057], ["Ga", 0.8334, 0.9991, 0.0569], ["Ga", 0.6669, 0.1677, 0.0574], ["Ga", 0.8332, 0.5011, 0.057], ["Ga", 0.9996, 0.8337, 0.0566], ["Ga", 0.0004, 0.3339, 0.0578], ["N", 0.0, 0.5, 0.0714], ["N", 0.1667, 0.8333, 0.0714], ["N", 0.0, 0.0, 0.0714], ["N", 0.1667, 0.3333, 0.0714], ["N", 0.3333, 0.6667, 0.0714], ["N", 0.3333, 0.1667, 0.0714], ["N", 0.5, 0.5, 0.0714], ["N", 0.6667, 0.8333, 0.0714], ["N", 0.5, 0.0, 0.0714], ["N", 0.6667, 0.3333, 0.0714], ["N", 0.8333, 0.6667, 0.0714], ["N", 0.8333, 0.1667, 0.0714], ["Ga", 0.0, 0.5, 0.1146], ["Ga", 0.1667, 0.8333, 0.1146], ["Ga", 0.0, 0.0, 0.1146], ["Ga", 0.1667, 0.3333, 0.1146], ["Ga", 0.3333, 0.6667, 0.1146], ["Ga", 0.3333, 0.1667, 0.1146], ["Ga", 0.5, 0.5, 0.1146], ["Ga", 0.6667, 0.8333, 0.1146], ["Ga", 0.5, 0.0, 0.1146], ["Ga", 0.6667, 0.3333, 0.1146], ["Ga", 0.8333, 0.6667, 0.1146], ["Ga", 0.8333, 0.1667, 0.1146], ["N", 0.1667, 0.6667, 0.1287], ["N", 0.3333, 1.0, 0.1287], ["N", 0.1667, 0.1667, 0.1287], ["N", 0.3333, 0.5, 0.1287], ["N", 0.5, 0.8333, 0.1287], ["N", 0.5, 0.3333, 0.1287], ["N", 0.6667, 0.6667, 0.1287], ["N", 0.8333, 1.0, 0.1287], ["N", 0.6667, 0.1667, 0.1287], ["N", 0.8333, 0.5, 0.1287], ["N", 0.0, 0.8333, 0.1287], ["N", 1.0, 0.3333, 0.1287], ["Ga", 0.1667, 0.6667, 0.1719], ["Ga", 0.3333, 1.0, 0.1719], ["Ga", 0.1667, 0.1667, 0.1719], ["Ga", 0.3333, 0.5, 0.1719], ["Ga", 0.5, 0.8333, 0.1719], ["Ga", 0.5, 0.3333, 0.1719], ["Ga", 0.6667, 0.6667, 0.1719], ["Ga", 0.8333, 1.0, 0.1719], ["Ga", 0.6667, 0.1667, 0.1719], ["Ga", 0.8333, 0.5, 0.1719], ["Ga", 0.0, 0.8333, 0.1719], ["Ga", 1.0, 0.3333, 0.1719], ["N", 0.0, 0.5, 0.186], ["N", 0.1667, 0.8333, 0.186], ["N", 0.0, 0.0, 0.186], ["N", 0.1667, 0.3333, 0.186], ["N", 0.3333, 0.6667, 0.186], ["N", 0.3333, 0.1667, 0.186], ["N", 0.5, 0.5, 0.186], ["N", 0.6667, 0.8333, 0.186], ["N", 0.5, 0.0, 0.186], ["N", 0.6667, 0.3333, 0.186], ["N", 0.8333, 0.6667, 0.186], ["N", 0.8333, 0.1667, 0.186], ["Ga", 0.0, 0.5, 0.2292], ["Ga", 0.1667, 0.8333, 0.2292], ["Ga", 0.0, 0.0, 0.2292], ["Ga", 0.1667, 0.3333, 0.2292], ["Ga", 0.3333, 0.6667, 0.2292], ["Ga", 0.3333, 0.1667, 0.2292], ["Ga", 0.5, 0.5, 0.2292], ["Ga", 0.6667, 0.8333, 0.2292], ["Ga", 0.5, 0.0, 0.2292], ["Ga", 0.6667, 0.3333, 0.2292], ["Ga", 0.8333, 0.6667, 0.2292], ["Ga", 0.8333, 0.1667, 0.2292], ["N", 0.1667, 0.6667, 0.2434], ["N", 0.3333, 1.0, 0.2434], ["N", 0.1667, 0.1667, 0.2434], ["N", 0.3333, 0.5, 0.2434], ["N", 0.5, 0.8333, 0.2434], ["N", 0.5, 0.3333, 0.2434], ["N", 0.6667, 0.6667, 0.2434], ["N", 0.8333, 1.0, 0.2434], ["N", 0.6667, 0.1667, 0.2434], ["N", 0.8333, 0.5, 0.2434], ["N", 0.0, 0.8333, 0.2434], ["N", 1.0, 0.3333, 0.2434], ["H", 0.3333, 1.0, 0.2659], ["H", 0.1667, 0.1667, 0.2659], ["H", 0.3333, 0.5, 0.2659], ["H", 0.5, 0.8333, 0.2659], ["H", 0.6667, 0.6667, 0.2659], ["H", 0.6667, 0.1667, 0.2659], ["H", 0.8333, 0.5, 0.2659], ["H", 0.0, 0.8333, 0.2659], ["H", 1.0, 0.3333, 0.2659], ["O", 0.3319, 0.2141, 0.8064], ["O", 0.679, 0.9431, 0.8319], ["O", 0.0004, 0.0919, 0.7194], ["O", 0.7524, 0.1355, 0.8635], ["Lu", 0.0868, 0.7442, 0.8357], ["O", 0.0059, 0.832, 0.9097], ["Lu", 0.8356, 0.3265, 0.6821], ["B", 0.8485, 0.5778, 0.7114], ["O", 0.4936, 0.605, 0.8533], ["O", 0.1205, 0.5257, 0.773], ["O", 0.3033, 0.7578, 0.8419], ["O", 0.8224, 0.1579, 0.6575], ["O", 0.2696, 0.7478, 0.9032], ["O", 0.4476, 0.6402, 0.8033], ["Lu", 0.3074, 0.712, 0.7881], ["O", 0.209, 0.3522, 0.8576], ["Lu", 0.1763, 0.161, 0.6898], ["Lu", 0.2178, 0.163, 0.8438], ["O", 0.3486, 0.1566, 0.6609], ["O", 0.3591, 0.2942, 0.7152], ["O", 0.8739, 0.5256, 0.9141], ["O", 0.2779, 0.7732, 0.7197], ["O", 0.9423, 0.3022, 0.7816], ["B", 0.8945, 0.7625, 0.8899], ["Lu", 0.4672, 0.8357, 0.9318], ["O", 0.8771, 0.9316, 0.7757], ["O", 0.1924, 0.8136, 0.7949], ["Lu", 0.3868, 0.9488, 0.8717], ["B", 0.0833, 0.3873, 0.7742], ["Lu", 0.3542, 0.0258, 0.8023], ["O", 0.5301, 0.0065, 0.7321], ["O", 0.6405, 0.3694, 0.8882], ["O", 0.8889, 0.4825, 0.7194], ["Lu", 0.1098, 0.644, 0.6894], ["O", 0.003, 0.02, 0.6603], ["O", 0.7596, 0.7101, 0.9003], ["Lu", 0.9799, 0.8806, 0.7338], ["O", 0.5056, 0.497, 0.9591], ["O", 0.5611, 0.5729, 0.7424], ["B", 0.3943, 0.7534, 0.7215], ["Lu", 0.829, 0.8753, 0.8361], ["O", 0.4827, 0.0108, 0.9605], ["O", 0.1465, 0.1782, 0.897], ["O", 0.7744, 0.1464, 0.7168], ["O", 0.3313, 0.6645, 0.9603], ["O", 0.6915, 0.2442, 0.7691], ["O", 0.6389, 0.841, 0.9586], ["O", 0.4588, 0.9331, 0.7812], ["B", 0.7265, 0.0436, 0.8881], ["O", 0.6713, 0.6916, 0.8148], ["O", 0.9194, 0.7673, 0.8609], ["O", 0.1823, 0.9895, 0.7117], ["O", 0.4054, 0.2295, 0.8704], ["Lu", 0.8917, 0.12, 0.7566], ["O", 0.0025, 0.0186, 0.956], ["B", 0.4085, 0.0642, 0.9464], ["O", 0.1193, 0.013, 0.7719], ["Lu", 0.0797, 0.683, 0.9292], ["Lu", 0.9971, 0.2026, 0.9292], ["O", 0.0398, 0.5489, 0.8611], ["O", 0.5195, 0.5054, 0.6608], ["Lu", 0.5917, 0.6757, 0.6944], ["Lu", 0.2431, 0.5873, 0.8695], ["O", 0.5367, 0.0566, 0.8366], ["O", 0.3708, 0.029, 0.9176], ["O", 0.813, 0.6851, 0.9592], ["Lu", 0.5183, 0.3336, 0.684], ["O", 0.6385, 0.4158, 0.759], ["Lu", 0.6385, 0.7614, 0.769], ["O", 0.4495, 0.1746, 0.7615], ["O", 0.7005, 0.5276, 0.7113], ["O", 0.8239, 0.0159, 0.901], ["O", 0.6604, 0.3532, 0.9601], ["O", 0.1664, 0.3193, 0.9611], ["O", 0.4895, 0.4572, 0.8938], ["O", 0.1591, 0.854, 0.9589], ["O", 0.5876, 0.9692, 0.8959], ["O", 0.4527, 0.6452, 0.9024], ["O", 0.6855, 0.3514, 0.6562], ["B", 0.6513, 0.0421, 0.8413], ["O", 0.677, 0.9725, 0.7649], ["B", 0.0061, 0.9631, 0.7923], ["Lu", 0.842, 0.3897, 0.8752], ["O", 0.1761, 0.404, 0.9058], ["B", 0.5361, 0.6435, 0.8239], ["B", 0.6298, 0.5044, 0.7396], ["O", 0.1817, 0.3339, 0.6591], ["Lu", 0.6728, 0.5121, 0.9292], ["O", 0.9015, 0.5826, 0.8062], ["B", 0.5098, 0.3422, 0.8814], ["B", 0.9119, 0.6926, 0.7901], ["Lu", 0.8103, 0.856, 0.936], ["B", 0.172, 0.4448, 0.6711], ["O", 0.7632, 0.8325, 0.7193], ["O", 0.2323, 0.9685, 0.8474], ["O", 0.9638, 0.5172, 0.6559], ["Lu", 0.2801, 0.2279, 0.762], ["O", 0.3519, 0.1395, 0.9597], ["O", 0.8934, 0.2924, 0.9069], ["Lu", 0.8781, 0.4512, 0.7691], ["O", 0.0228, 0.523, 0.9622], ["O", 0.2262, 0.8343, 0.6611], ["Lu", 0.1703, 0.025, 0.9282], ["Lu", 0.8311, 0.0029, 0.6862], ["B", 0.5566, 0.9726, 0.7607], ["Lu", 0.3475, 0.9761, 0.6978], ["O", 0.4346, 0.7269, 0.748], ["O", 0.2444, 0.578, 0.6584], ["B", 0.5861, 0.2673, 0.7634], ["O", 0.9435, 0.7036, 0.7012], ["O", 0.0851, 0.4267, 0.6937], ["Lu", 0.3326, 0.4938, 0.9404], ["O", 0.8858, 0.6801, 0.7606], ["O", 0.0199, 0.044, 0.8188], ["O", 0.4642, 0.7646, 0.6961], ["O", 0.1526, 0.3207, 0.7663], ["O", 0.5922, 0.1849, 0.6996], ["B", 0.6378, 0.1167, 0.7175], ["Lu", 0.8397, 0.357, 0.945], ["B", 0.4903, 0.5755, 0.8827], ["O", 0.9603, 0.8171, 0.8054], ["O", 0.6935, 0.8247, 0.6593], ["O", 0.8489, 0.1818, 0.9619], ["B", 0.1809, 0.3117, 0.8859]]}, "definitions": "The barrier for holes is the channel's valence edge less the insulator's, and that for electrons is the insulator's conduction edge less the channel's. By our own rule, the glass's valence edge passes over one filled level for every 20 anions, which in oxides usually puts it 0.2 to 0.7 eV under the highest, and with nitrogen can put it further. Its conduction edge passes over up to as many empty levels that are spread over fewer than ten atoms.", "run_times": ["r²SCAN and HSE06 on the channel's crystal (4 atoms): 11 s on 16 vCPUs (Intel Xeon).", "melt, quench and vibrations of the glass with PET-MAD, 6 runs (110 atoms): 1,332 to 1,595 s each on 4 vCPUs (Intel Xeon).", "r²SCAN relaxation of the glass in the DFT code, 6 runs (110 atoms): 280 to 858 s each on 16 vCPUs (AMD EPYC, Intel Xeon).", "levels of the glass in the DFT code, once with HSE06 and twice with dielectric-dependent PBE0, 6 runs (110 atoms): 381 to 965 s each on 16 vCPUs (AMD EPYC).", "melt and quench of the insulator on the channel with PET-MAD, 10 runs (292 atoms): 625 to 1,617 s each on 16 vCPUs (AMD EPYC, Intel Xeon).", "r²SCAN relaxation of the stack in the DFT code, 10 runs (382 atoms): 405 to 1,463 s each on 16 vCPUs (AMD EPYC, Intel Xeon)."]}